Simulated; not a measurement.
{"property": "XPS core-level shifts at a defect", "host": "silicon", "formula": "Si", "space_group": "Fd-3m", "defect": "Ge on a site of Si next to Sn on a site of Si", "symbol": "Ge_Si–Sn_Si(0)", "charge": 0, "series": ["Core-level shifts of Ge in silicon", "Core-level shifts of Sn in silicon", "Core-level shifts of the host's atoms around a guest on a site of Si next to Sn on a site of Si in silicon"], "method": "Every value is calculated by DFT, and not measured, in the plane-wave PAW program VASP 6.6.1. The cell has 216 sites, on a lattice from r²SCAN in our DFT code, with one mean-value k-point, a cutoff of 410 eV, a finer grid for the density than usual and the PAW files Ge_d_GW, Si_GW and Sn_d. The start is the lowest state of this charge in an earlier search of many sites, shapes and spins, in r²SCAN and HSE06. Its relaxation is in the meta-GGA r²SCAN, as a closed shell. That state's bonds, charges and core levels are used to choose at most three atoms, within 5.5 Å of the defect. On that structure, r²SCAN, the screened hybrid HSE06 and the GGA PBEsol give each one's binding energy as the difference of two total energies (ΔSCF), without and with a whole core hole. Its electron leaves the cell, the valence electrons relax, and the atoms and the other core electrons are held. The hole has no spin, and there is no spin–orbit coupling. Such an energy holds a constant of the PAW file, so only its shift is given, from a reference in the same supercell. Our own code aligns each cell with the perfect one by its far atoms' core levels, and takes out the potential of a charged defect's images, as Kumagai and Oba's point charges (Phys. Rev. B 89, 195205) in the crystal's calculated static permittivity. The warm-ups start from neutral atoms' density, which in a charged cell draws a harmless warning from VASP's mixer (BRMIX).", "definitions": "A positive shift is to a higher binding energy. It's that between two peaks of one sample, with one Fermi level, in the limit of few defects. A defect that moves the Fermi level also moves all the peaks together, which isn't counted. A charged defect's own potential is counted, with no screening by free carriers or by a nearby defect of the other sign. The initial-state part is from the Kohn–Sham core level in the ground state, and the screening part is the rest, which is negative where the electrons screen the hole better than at the reference. The final state is the one that an SCF with a closed shell reached, and there are no satellites, widths or intensities. Few atoms lie beside a dilute defect, so a shift doesn't show that its peak could be seen. A small v is a vacancy.", "lab_check": "This method missed its lab check, whose mark was a mean miss of 25%. On 36 shifts of a host's atom with one or two known bonds changed, r²SCAN's mean miss was 0.63 eV, or 56% of the measured shifts' mean size (59% in HSE06 and 52% in PBEsol). Of the 34 that were measured at 0.3 eV or more, it gave 33 the right sign and 1 almost no shift, but it gave the smaller shift of Si–H in silicon the wrong sign. All are lines of O, C, Si, Ge or As, so no metal's line was checked, and none was measured at a lone defect in a bulk crystal. They are of the same bond at a surface, at an interface or in a film, where its strain, screening and charge differ. Our shift was too large in 13 of the 14 where our defect was charged (mostly O–H), and too small in 15 of the 22 where it was neutral. On 6 shifts between two forms of a guest, mostly in heavily doped or implanted samples, r²SCAN's mean miss was 2.55 eV (89%), with every sign right. Most of that miss is from two shifts in SiO₂ between forms of opposite charge, which it made about 2.5 times too large.", "known_error": "In our tests in r²SCAN, a cell about twice as large moved 35 shifts at 16 charged defects by a mean 0.02 eV (1.5% of their mean size) and at most 0.08, and 12 shifts at 6 neutral ones by a mean 0.04 eV (6%) and at most 0.15, at a deep defect in silicon. A cutoff of 600 eV with harder PAW files for the light elements moved 20 shifts by a mean 0.01 eV (0.7%). Like atoms' core levels in the perfect cells differ by up to 0.04 eV, and mostly by under 0.01, so a shift of under 0.1 eV means little. Searching 61 defects again, with three times the random moves, found a lower state at 7 of their 183 stable charges (4%).", "notes": ["With one k-point, atoms that should be alike beside a deep defect in silicon can differ in their places and shifts, and the most shifted of them is the one given. ", "In our tests on a few gas molecules, the frozen core of this PAW file for Si made Si 2p shifts about 10% larger than all-electron ΔSCF's in PySCF with bonds to F or Cl, and about 20% with bonds to O."], "lines": [{"line": "Ge 2p", "atom": "Ge1", "which": "the defect's own Ge", "neighbours_in_r²SCAN": "3 Si at 2.38 Å and 1 Sn at 2.57 Å", "against": "the line of Ge_Si(0) in the same crystal", "note": "With the hole the far atoms feel only part of the charge that they do of a hole in the perfect crystal (72% in r²SCAN). So some charge may have fallen towards that hole, or another final state may lie close by, and this shift is less sure.", "shift_eV": {"r²SCAN": -0.12, "HSE06": -0.11, "PBEsol": -0.1}, "agreement_between_methods": "The three methods don't settle the sign, as at least one is within 0.1 eV of zero. They span 0.02 eV, or 18% of their mean size.", "parts_in_r²SCAN_eV": {"initial_state": -0.07, "screening": -0.05}, "alignment_and_images_included_in_r²SCAN_eV": 0.03, "reference_sites_in_r²SCAN": [{"neighbours": "4 Si at 2.39 to 2.40 Å"}]}, {"line": "Sn 3d", "atom": "Sn2", "which": "the defect's own Sn", "neighbours_in_r²SCAN": "3 Si at 2.53 Å and 1 Ge at 2.57 Å", "against": "the line of Sn_Si(0) in the same crystal", "shift_eV": {"r²SCAN": 0.0, "HSE06": 0.0, "PBEsol": 0.0}, "agreement_between_methods": "The three methods agree that it's within 0.1 eV of zero. They span 0.00 eV.", "parts_in_r²SCAN_eV": {"initial_state": 0.01, "screening": -0.01}, "alignment_and_images_included_in_r²SCAN_eV": -0.01, "reference_sites_in_r²SCAN": [{"neighbours": "4 Si at 2.53 Å"}]}, {"line": "Si 2p", "atom": "Si7", "which": "the Si whose bonds the defect changes most, or one of several such, which is on or near a site of its own, 2.5 Å from the nearest part of the defect", "neighbours_in_r²SCAN": "3 Si at 2.34 Å and 1 Sn at 2.53 Å", "against": "the line of Si in the perfect crystal", "shift_eV": {"r²SCAN": -0.16, "HSE06": -0.16, "PBEsol": -0.14}, "agreement_between_methods": "The three methods agree on the sign. They span 0.02 eV, or 13% of their mean size.", "parts_in_r²SCAN_eV": {"initial_state": -0.11, "screening": -0.05}, "alignment_and_images_included_in_r²SCAN_eV": 0.02, "reference_sites_in_r²SCAN": [{"neighbours": "4 Si at 2.36 Å"}]}], "structure_in_r²SCAN": {"shape": "One Ge lies on a 4-fold site of Si, with 3 Si at 2.38 Å and 1 Sn at 2.57 Å. One Sn lies on a 4-fold site of Si, with 3 Si at 2.53 Å and 1 Ge at 2.57 Å. Those two atoms are 2.57 Å apart.", "largest_force_eV_per_Å": 0.02, "triplet_above_the_closed_shell_at_this_structure_and_k_point_eV": 1.08, "nearest_and_most_shifted_atoms": {"columns": "atom, x, y and z (Å from the defect's middle), and initial-state shift (eV; Ge 2p, Si 2p and Sn 3d) from its own site in the perfect crystal, or for one of the defect's own atoms from its reference", "rows": ["Ge1 -0.741 0.740 0.741 -0.07", "Sn2 0.741 -0.739 -0.741 +0.01", "Si3 0.739 2.053 2.054 +0.04", "Si4 -2.054 2.053 -0.739 +0.04", "Si5 -2.054 -0.742 2.055 +0.04", "Si6 2.187 -2.187 0.744 -0.11", "Si7 -0.744 -2.187 -2.187 -0.11", "Si8 2.189 0.746 -2.189 -0.10", "Si9 -3.392 0.640 3.392 -0.03", "Si10 -3.392 3.392 0.640 -0.03", "Si11 -0.640 3.392 3.392 -0.03", "Si12 -3.372 -2.086 0.640 +0.02", "Si13 -0.640 -2.086 3.372 +0.02", "Si14 2.086 0.640 3.372 +0.02", "Si15 -3.372 0.640 -2.086 +0.02", "Si16 2.086 3.372 0.640 +0.02"]}, "references": {"Ge_Si(0)": "One Ge lies on a 4-fold site of Si, with 4 Si at 2.39 to 2.40 Å.", "Sn_Si(0)": "One Sn lies on a 4-fold site of Si, with 4 Si at 2.53 Å."}, "primitive_cell_Å": ["0.0000 2.7221 -2.7221", "-2.7221 -2.7221 0.0000", "0.0000 2.7221 2.7221"], "supercell_matrix": [[-3, -6, -3], [-3, 0, 3], [-3, 0, -3]], "nearest_image_Å": 16.3}, "run_times": ["r²SCAN relaxation in VASP, with core levels and a triplet's single point, 3 runs (216 atoms): 889 to 1,288 s each on 16 vCPUs (AMD EPYC, Intel Xeon).", "r²SCAN relaxation of the perfect cell in VASP, with core levels (216 atoms): 643 s on 16 vCPUs (AMD EPYC).", "r²SCAN single point in VASP, and its Bader charges in critic2 (216 atoms): 1,472 s on 16 vCPUs (AMD EPYC).", "r²SCAN single points without a core hole and with each, in VASP, from a semilocal warm-up, 4 runs (216 atoms): 648 to 2,609 s each on 16 vCPUs (AMD EPYC, Intel Xeon).", "HSE06 single point without a core hole, in VASP, from a semilocal warm-up, 4 runs (216 atoms): 1,165 to 1,648 s each on 16 vCPUs (AMD EPYC, Intel Xeon).", "HSE06 single point with a core hole, in VASP, from a semilocal warm-up, 6 runs (216 atoms): 1,073 to 2,261 s each on 16 vCPUs (AMD EPYC, Intel Xeon).", "PBEsol single points without a core hole and with each, in VASP, from a semilocal warm-up, 4 runs (216 atoms): 417 to 1,176 s each on 16 vCPUs (AMD EPYC).", "PBEsol single point without a core hole, in VASP, from a semilocal warm-up (216 atoms): 143 s on 16 vCPUs (Intel Xeon)."]}